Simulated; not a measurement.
{"formula": "CaMgAg6", "space_group": "Pmm2", "property": "plasma frequency and Fermi velocity", "method": {"name": "r²SCAN", "program": "The DFT code and BoltzTraP2 26.3.1", "known_error": "In our tests on 28 metals, its plasma frequencies missed the measured ones by 13% in the median and were mostly too high, most of all in the magnets Fe and FeSn, at 1.7 and 2.6 times the measured."}, "notes": ["BoltzTraP2 interpolated the bands from 581 irreducible k-points. The sums over the Fermi surface are at 300 K, without spin–orbit coupling. The plasma frequency is Drude's, unscreened. All electrons are taken to have one mean free path λ, which isn't calculated. Correlations that make electrons heavier are left out."], "structure": {"cell": {"a": 4.84, "b": 6.031, "c": 5.183}, "sites": [["Ca", "1a", 0, 0, 0], ["Mg", "1d", 0.5, 0.5, 0.3154], ["Ag", "1b", 0, 0.5, 0.9939], ["Ag", "1c", 0.5, 0, 0.3705], ["Ag", "2g", 0, 0.265, 0.4957], ["Ag", "2h", 0.5, 0.2658, 0.8231]], "relaxed_in": "r²SCAN", "starting_structure": "a calculated one from the Alexandria database"}, "values": {"plasma_frequency_eV": 6.15, "rms_fermi_velocity_1e5_m_per_s": 9.43, "resistivity_times_mean_free_path_1e-16_ohm_m2": 12.8, "lowest_plasma_frequency_eV": 5.4, "highest_plasma_frequency_eV": 6.8, "resistivity_times_mean_free_path_along_best_axis_1e-16_ohm_m2": 11.0, "resistivity_times_mean_free_path_along_worst_axis_1e-16_ohm_m2": 15.7}, "ground_state": {"method": "r²SCAN", "program": "dft", "energy_above_hull_meV_per_atom": 39, "magnetic_order": "none"}, "notes_on_the_results": {"notes": ["The plasma frequency is 6.80 eV along a, 6.17 along c and 5.40 along b, with a root mean square of 6.15. On their own k-mesh, these sums have 0.31 states per eV and atom at the Fermi level.", "The resistivity times λ is 11.0 × 10⁻¹⁶ Ω m² along a, 12.7 along c and 15.7 along b, with a harmonic mean of 12.8."]}, "run_times": {"this_property": ["r²SCAN single point with band energies (8 atoms, 300 k-points, bands at 96 k-points): 37 s on 4 vCPUs (AMD EPYC).", "r²SCAN single point with band energies, 4 runs (8 atoms, 300 k-points): from 16 s (bands at 240 k-points) to 24 s (bands at 320 k-points) on 16 vCPUs (AMD EPYC), summing to 80 s.", "BoltzTraP2, band interpolation and Boltzmann transport, 3 runs (8 atoms, 6 bands): from 11 s (581 irreducible k-points) to 13 s (240 irreducible k-points) on 4 vCPUs (Intel Xeon), summing to 37 s.", "Together these used 26 vCPU-minutes."]}}